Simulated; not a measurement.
{"material": "LaZn₅ on 4H-SiC(000-1)", "family": "contacts to silicon carbide", "design": {"semiconductor": "4H-SiC", "face": "(000-1)", "contact": "LaZn5"}, "name": "LaZn₅ on 4H-SiC(000-1)", "semiconductor": "4H-SiC", "semiconductor_face": "(000-1)", "contact": "LaZn5", "contact_structure": "relaxed from COD 2233312", "contact_space_group": "P6/mmm", "spin": "none, so any magnetic order is left out", "terminating_element": null, "segregated_element": null, "method": "Periodic cells of alternating semiconductor and contact, each with two interfaces and its own orientation of the contact, which takes the strain. The learned potential PET-MAD chose each cell's endings and arrangement. Our DFT code then relaxed all but the semiconductor's middle in r²SCAN (PAW, 480 eV). A barrier joins r²SCAN's Fermi level to the bulk's HSE06 band edges through the electrostatic potential in that middle, with spin–orbit coupling in the valence edge. It is the named face's, and the interface energy is the mean of that face's and the opposite one's. The interface energy is against the bulk semiconductor and the strained contact, whose strain energy is the learned potential's, at the chemical potentials given, which are in the middle of any range that is left free, and against the pure element for any added atoms. That with no reservoir has each cell at the potentials that favour it least, of those that the two crystals allow. A relaxation has settled once its forces are under 0.12 eV/Å and the next step promises under 0.03 eV, or once they are under 0.35 eV/Å and two steps have gained under 0.03 eV.", "check_against_measurements": {"summary": "This method failed its comparison with measurements on such contacts. Against 8 published barriers of cleanly laid or reacted contacts on bare 6H-SiC, it was 0.39 eV off (root mean square), and 0.18 eV too high on average. Seven more, on oxygen-covered 3C-SiC, were 0.71 eV too low. Over all 15, the difference between two contacts was 0.51 eV off, which is worse than the 0.41 eV of predicting none, and had the right sign in only 12 of 23 pairs that differ by 0.2 eV or more. Most compounds, and interface energies, are unchecked. The calculated gaps are 0.11 to 0.14 eV under the measured ones in Hara's thesis (Kyoto University). So these values are this method's, and aren't known to be a real contact's.", "properties": {}}, "notes": ["on this polar face the barrier is rough, as the potential's slope in the semiconductor's middle is followed in a straight line to the face", "every interface is clean and at 0 K; the search lets the outer 3 to 4 Å of each crystal mix, which for a reactive metal can take up most or all of the contact, as that may be only 11 Å thick", "the search is short and can miss the lowest arrangement, and the barriers have no image lowering or band bending", "the k-mesh is shifted to leave out the zone's centre, so states at a band's very edge aren't sampled; a negative barrier means that the Fermi level lies in the band, and its size is rough", "VASP supplied the band edges' small steps from the k-mesh to the true extrema, and the spin–orbit shift", "the search could add or remove outer atoms, so the element that meets the contact needn't be the one that usually ends this face"], "electron_barrier_eV": 2.32, "hole_barrier_eV": 0.82, "hse06_band_gap_eV": 3.14, "interface_energy_J_per_m2": 1.69, "interface_energy_with_no_reservoir_J_per_m2": 1.94, "values_are": "means over the cells", "cells_without_a_result": 0, "barrier_standard_error_eV": 0.26, "barrier_standard_error_is": "from these cells' scatter", "chemical_potentials_against_the_elements_eV": {"Si": -0.36, "C": -0.36, "La": -1.05, "Zn": -0.21}, "cells": [{"contact_face": "(10-10)", "contact_strains_percent": [-1.8, -2.4], "area_angstrom2": 65.5, "formula": "C72La12Si72Zn48", "electron_barrier_eV": 2.06, "hole_barrier_eV": 1.08, "interface_energy_J_per_m2": 1.62, "rough_electron_barrier_at_the_opposite_face_eV": 1.3, "k_mesh": [6, 2, 1], "largest_force_eV_per_angstrom": 0.085, "relaxation_settled": true, "thickest_mixed_layer_angstrom": 0.0, "contact_atoms": 60, "contact_atoms_over_3.6_angstrom_from_the_semiconductors": 48, "structure_from_the_learned_potential": {"lattice_angstrom": [[4.614, 2.664, 0.0], [-6.152, 10.655, 0.0], [2.492, -0.363, 39.636]], "species": ["Zn", "Zn", "Zn", "Zn", "Zn", "Zn", "Zn", "Zn", "Zn", "Zn", "Zn", "Zn", "La", "La", "La", "Zn", "Zn", "Zn", "Si", "Si", "Si", "Si", "Si", "Si", "Si", "Si", "C", "C", "C", "C", "C", "C", "C", "C", "Si", "Si", "Si", "Si", "Si", "Si", "Si", "Si", "C", "C", "C", "C", "C", "C", "C", "C", "Si", "Si", "Si", "Si", "Si", "Si", "Si", "Si", "C", "C", "C", "C", "C", "C", "C", "C", "Si", "Si", "Si", "Si", "Si", "Si", "Si", "Si", "C", "C", "C", "C", "C", "C", "C", "C", "Si", "Si", "Si", "Si", "Si", "Si", "Si", "Si", "C", "C", "C", "C", "C", "C", "C", "C", "Si", "Si", "Si", "Si", "Si", "Si", "Si", "Si", "C", "C", "C", "C", "C", "C", "C", "C", "Si", "Si", "Si", "Si", "Si", "Si", "Si", "Si", "C", "C", "C", "C", "C", "C", "C", "C", "Si", "Si", "Si", "Si", "Si", "Si", "Si", "Si", "C", "C", "C", "C", "C", "C", "C", "C", "Si", "Si", "Si", "Si", "Si", "Si", "Si", "Si", "C", "C", "C", "C", "C", "C", "C", "C", "Zn", "Zn", "La", "Zn", "La", "La", "Zn", "Zn", "Zn", "Zn", "Zn", "Zn", "Zn", "Zn", "Zn", "Zn", "Zn", "Zn", "La", "La", "La", "Zn", "Zn", "Zn", "Zn", "Zn", "Zn", "Zn", "Zn", "Zn", "Zn", "Zn", "Zn", "Zn", "Zn", "Zn", "La", "La", "La", "Zn", "Zn", "Zn"], "cartesian_positions_angstrom": [[-1.808, 11.391, -16.066], [2.31, 4.303, -16.033], [0.264, 7.845, -16.036], [-0.107, 0.514, -15.275], [-4.223, 7.646, -15.283], [2.173, 1.862, -15.271], [-1.916, 8.947, -15.274], [0.111, 5.394, -15.241], [-2.213, 4.053, -15.196], [-2.089, 6.488, -14.484], [-0.046, 2.941, -14.48], [-4.027, 10.106, -14.454], [-1.694, 11.452, -12.917], [0.163, 7.903, -12.884], [2.3, 4.185, -12.879], [-1.105, 4.692, -12.692], [-3.044, 8.246, -12.678], [0.997, 1.224, -12.671], [-4.553, 7.965, -10.465], [0.007, 0.069, -10.465], [0.019, 5.34, -10.412], [-1.602, 7.998, -10.393], [1.508, 2.61, -10.39], [-3.136, 10.626, -10.384], [-2.986, 5.302, -10.342], [-1.516, 2.758, -10.339], [-1.536, 11.547, -9.892], [0.01, 8.854, -9.834], [3.058, 3.578, -9.834], [-1.506, 6.236, -9.732], [0.031, 3.573, -9.728], [1.541, 6.22, -9.712], [-3.099, 8.878, -9.707], [-4.63, 11.529, -9.703], [-1.537, 11.547, -7.93], [0.004, 8.872, -7.9], [3.07, 3.563, -7.899], [-1.526, 6.223, -7.854], [0.011, 3.561, -7.851], [-3.086, 8.878, -7.848], [-4.622, 11.538, -7.846], [1.54, 6.218, -7.838], [-3.069, 12.435, -7.284], [-1.533, 9.776, -7.285], [-0.009, 1.779, -7.255], [-3.08, 7.097, -7.257], [-4.628, 9.76, -7.252], [-1.533, 4.445, -7.242], [0.003, 7.115, -7.241], [1.547, 4.44, -7.239], [-3.07, 12.433, -5.366], [-0.004, 1.777, -5.353], [-1.535, 9.773, -5.367], [-4.621, 9.765, -5.354], [0.0, 7.111, -5.346], [-3.078, 7.102, -5.354], [1.543, 4.439, -5.345], [-1.535, 4.443, -5.345], [-1.541, 11.542, -4.726], [1.54, 0.89, -4.732], [-0.002, 8.885, -4.723], [-3.075, 8.882, -4.733], [1.538, 6.218, -4.721], [-1.538, 6.219, -4.722], [3.078, 3.548, -4.722], [0.002, 3.552, -4.721], [-1.538, 11.543, -2.832], [1.538, 0.888, -2.832], [0.0, 8.879, -2.832], [-3.076, 8.879, -2.832], [1.538, 6.215, -2.832], [-1.538, 6.215, -2.832], [3.076, 3.552, -2.832], [0.0, 3.552, -2.832], [0.0, 10.655, -2.209], [-3.076, 10.655, -2.209], [-3.076, 5.327, -2.209], [-1.538, 7.991, -2.209], [-1.538, 2.664, -2.209], [0.0, 5.327, -2.209], [0.0, 0.0, -2.209], [1.538, 2.664, -2.209], [0.0, 10.655, -0.315], [-3.076, 10.655, -0.315], [-3.076, 5.327, -0.315], [-1.538, 7.991, -0.315], [-1.538, 2.664, -0.315], [0.0, 5.327, -0.315], [0.0, 0.0, -0.315], [1.538, 2.664, -0.315], [-1.538, 11.543, 0.315], [1.538, 0.888, 0.315], [0.0, 8.879, 0.315], [-3.076, 8.879, 0.315], [1.538, 6.215, 0.315], [-1.538, 6.215, 0.315], [3.076, 3.552, 0.315], [0.0, 3.552, 0.315], [-1.538, 11.543, 2.203], [1.538, 0.888, 2.203], [0.0, 8.879, 2.203], [-3.076, 8.879, 2.203], [1.538, 6.215, 2.203], [-1.538, 6.215, 2.203], [3.076, 3.552, 2.203], [0.0, 3.552, 2.203], [-3.076, 12.431, 2.826], [0.0, 1.776, 2.826], [-1.538, 9.767, 2.826], [-4.614, 9.767, 2.826], [0.0, 7.103, 2.826], [-3.076, 7.103, 2.826], [1.538, 4.44, 2.826], [-1.538, 4.44, 2.826], [-3.072, 12.428, 4.727], [-0.0, 1.77, 4.722], [-1.538, 9.766, 4.73], [-4.611, 9.763, 4.729], [-0.0, 7.106, 4.726], [-3.077, 7.107, 4.728], [1.538, 4.44, 4.723], [-1.542, 4.441, 4.722], [-1.534, 11.539, 5.359], [1.541, 0.884, 5.352], [-0.0, 8.883, 5.359], [-3.075, 8.879, 5.372], [1.535, 6.215, 5.352], [-1.54, 6.219, 5.351], [3.074, 3.548, 5.352], [-0.003, 3.548, 5.337], [-0.021, 3.537, 7.219], [-1.545, 6.218, 7.242], [-4.612, 11.532, 7.244], [-1.525, 11.54, 7.257], [0.006, 8.886, 7.257], [3.074, 3.548, 7.25], [1.535, 6.212, 7.25], [-3.066, 8.882, 7.28], [-0.018, 5.308, 7.838], [1.515, 2.654, 7.84], [3.072, 5.323, 7.846], [-3.078, 5.33, 7.853], [-6.148, 10.648, 7.855], [-1.517, 7.992, 7.881], [-3.06, 10.669, 7.881], [-4.609, 7.99, 7.906], [-0.03, 5.279, 9.73], [1.485, 2.659, 9.732], [1.551, 7.958, 9.761], [-0.018, 0.023, 9.764], [3.031, 5.299, 9.775], [-1.51, 7.979, 9.798], [-3.067, 10.681, 9.797], [-4.554, 8.021, 9.839], [1.508, 6.187, 10.297], [3.04, 3.537, 10.302], [-3.02, 8.909, 10.386], [-4.617, 11.526, 10.4], [-1.552, 6.214, 10.401], [-0.038, 3.527, 10.432], [0.057, 8.868, 10.476], [-1.514, 11.592, 10.479], [-4.987, 10.146, 12.161], [-2.916, 6.549, 12.172], [-1.591, 9.719, 12.391], [-0.69, 3.131, 12.402], [2.514, 2.426, 12.44], [0.297, 6.252, 12.444], [-3.897, 8.386, 14.023], [0.14, 1.234, 14.078], [-1.925, 4.799, 14.079], [2.575, 5.016, 14.716], [0.552, 8.609, 14.836], [-1.476, 12.127, 14.84], [0.303, 3.706, 14.842], [-1.764, 7.261, 14.862], [-3.804, 10.796, 14.864], [-1.62, 9.7, 15.628], [2.497, 2.606, 15.624], [0.446, 6.156, 15.626], [-1.863, 4.816, 17.213], [-3.925, 8.365, 17.222], [0.184, 1.271, 17.214], [1.448, 4.365, 17.228], [-0.595, 7.925, 17.251], [-2.642, 11.473, 17.252], [0.439, 6.148, 18.835], [-1.616, 9.7, 18.849], [2.486, 2.601, 18.837], [0.31, 3.707, 19.606], [-1.742, 7.255, 19.602], [-3.795, 10.811, 19.602], [2.619, 5.041, 19.593], [0.568, 8.59, 19.606], [-1.485, 12.146, 19.607], [-1.865, 4.815, 20.373], [-3.922, 8.369, 20.383], [0.181, 1.272, 20.374], [0.449, 6.143, 21.988], [-1.616, 9.697, 21.992], [2.491, 2.606, 21.99], [-0.851, 3.037, 21.98], [-2.888, 6.586, 21.967], [-4.949, 10.154, 21.969]]}, "structure_relaxed_in_r2scan": {"lattice_angstrom": [[4.614, 2.664, 0.0], [-6.152, 10.655, 0.0], [2.487, -0.364, 39.754]], "species": ["Zn", "Zn", "Zn", "Zn", "Zn", "Zn", "Zn", "Zn", "Zn", "Zn", "Zn", "Zn", "La", "La", "La", "Zn", "Zn", "Zn", "Si", "Si", "Si", "Si", "Si", "Si", "Si", "Si", "C", "C", "C", "C", "C", "C", "C", "C", "Si", "Si", "Si", "Si", "Si", "Si", "Si", "Si", "C", "C", "C", "C", "C", "C", "C", "C", "Si", "Si", "Si", "Si", "Si", "Si", "Si", "Si", "C", "C", "C", "C", "C", "C", "C", "C", "Si", "Si", "Si", "Si", "Si", "Si", "Si", "Si", "C", "C", "C", "C", "C", "C", "C", "C", "Si", "Si", "Si", "Si", "Si", "Si", "Si", "Si", "C", "C", "C", "C", "C", "C", "C", "C", "Si", "Si", "Si", "Si", "Si", "Si", "Si", "Si", "C", "C", "C", "C", "C", "C", "C", "C", "Si", "Si", "Si", "Si", "Si", "Si", "Si", "Si", "C", "C", "C", "C", "C", "C", "C", "C", "Si", "Si", "Si", "Si", "Si", "Si", "Si", "Si", "C", "C", "C", "C", "C", "C", "C", "C", "Si", "Si", "Si", "Si", "Si", "Si", "Si", "Si", "C", "C", "C", "C", "C", "C", "C", "C", "Zn", "Zn", "La", "Zn", "La", "La", "Zn", "Zn", "Zn", "Zn", "Zn", "Zn", "Zn", "Zn", "Zn", "Zn", "Zn", "Zn", "La", "La", "La", "Zn", "Zn", "Zn", "Zn", "Zn", "Zn", "Zn", "Zn", "Zn", "Zn", "Zn", "Zn", "Zn", "Zn", "Zn", "La", "La", "La", "Zn", "Zn", "Zn"], "cartesian_positions_angstrom": [[-1.767, 11.414, -16.069], [2.293, 4.304, -16.033], [0.257, 7.83, -16.034], [-0.115, 0.526, -15.257], [-4.218, 7.633, -15.258], [2.182, 1.863, -15.271], [-1.912, 8.955, -15.272], [0.077, 5.375, -15.299], [-2.224, 4.047, -15.239], [-2.091, 6.455, -14.493], [-0.074, 2.956, -14.492], [-4.029, 10.108, -14.515], [-1.72, 11.439, -12.883], [0.134, 7.894, -12.853], [2.285, 4.165, -12.852], [-1.179, 4.648, -12.611], [-3.046, 8.262, -12.67], [1.016, 1.225, -12.668], [-4.547, 7.962, -10.459], [0.007, 0.075, -10.459], [0.027, 5.346, -10.427], [-1.609, 8.009, -10.386], [1.517, 2.596, -10.386], [-3.143, 10.619, -10.404], [-2.958, 5.298, -10.369], [-1.506, 2.784, -10.369], [-1.536, 11.545, -9.901], [0.021, 8.846, -9.844], [3.056, 3.59, -9.844], [-1.5, 6.244, -9.726], [0.043, 3.573, -9.726], [1.551, 6.225, -9.699], [-3.097, 8.881, -9.696], [-4.625, 11.527, -9.695], [-1.537, 11.546, -7.932], [0.009, 8.861, -7.903], [3.063, 3.571, -7.904], [-1.526, 6.224, -7.85], [0.011, 3.56, -7.849], [-3.086, 8.876, -7.842], [-4.623, 11.539, -7.842], [1.538, 6.217, -7.835], [-3.068, 12.44, -7.284], [-1.528, 9.772, -7.285], [-0.012, 1.778, -7.249], [-3.081, 7.095, -7.249], [-4.627, 9.761, -7.246], [-1.532, 4.445, -7.236], [0.003, 7.111, -7.229], [1.544, 4.441, -7.229], [-3.068, 12.433, -5.365], [-0.005, 1.776, -5.351], [-1.533, 9.773, -5.366], [-4.623, 9.763, -5.353], [0.001, 7.11, -5.342], [-3.079, 7.1, -5.351], [1.543, 4.438, -5.342], [-1.535, 4.442, -5.342], [-1.541, 11.541, -4.726], [1.54, 0.889, -4.735], [-0.003, 8.884, -4.722], [-3.074, 8.882, -4.735], [1.538, 6.216, -4.719], [-1.538, 6.219, -4.72], [3.078, 3.548, -4.722], [0.002, 3.552, -4.72], [-1.538, 11.543, -2.832], [1.538, 0.888, -2.832], [0.0, 8.879, -2.832], [-3.076, 8.879, -2.832], [1.538, 6.215, -2.832], [-1.538, 6.215, -2.832], [3.076, 3.552, -2.832], [0.0, 3.552, -2.832], [0.0, 10.655, -2.209], [-3.076, 10.655, -2.209], [-3.076, 5.327, -2.209], [-1.538, 7.991, -2.209], [-1.538, 2.664, -2.209], [0.0, 5.327, -2.209], [0.0, 0.0, -2.209], [1.538, 2.664, -2.209], [0.0, 10.655, -0.315], [-3.076, 10.655, -0.315], [-3.076, 5.327, -0.315], [-1.538, 7.991, -0.315], [-1.538, 2.664, -0.315], [0.0, 5.327, -0.315], [0.0, 0.0, -0.315], [1.538, 2.664, -0.315], [-1.538, 11.543, 0.315], [1.538, 0.888, 0.315], [0.0, 8.879, 0.315], [-3.076, 8.879, 0.315], [1.538, 6.215, 0.315], [-1.538, 6.215, 0.315], [3.076, 3.552, 0.315], [0.0, 3.552, 0.315], [-1.538, 11.543, 2.203], [1.538, 0.888, 2.203], [0.0, 8.879, 2.203], [-3.076, 8.879, 2.203], [1.538, 6.215, 2.203], [-1.538, 6.215, 2.203], [3.076, 3.552, 2.203], [0.0, 3.552, 2.203], [-3.076, 12.431, 2.826], [0.0, 1.776, 2.826], [-1.538, 9.767, 2.826], [-4.614, 9.767, 2.826], [0.0, 7.103, 2.826], [-3.076, 7.103, 2.826], [1.538, 4.44, 2.826], [-1.538, 4.44, 2.826], [-3.071, 12.429, 4.722], [0.0, 1.774, 4.719], [-1.536, 9.768, 4.727], [-4.608, 9.766, 4.724], [0.002, 7.107, 4.722], [-3.074, 7.106, 4.724], [1.541, 4.44, 4.719], [-1.539, 4.44, 4.719], [-1.53, 11.543, 5.354], [1.541, 0.887, 5.345], [0.003, 8.885, 5.354], [-3.074, 8.879, 5.365], [1.537, 6.215, 5.347], [-1.536, 6.218, 5.344], [3.077, 3.548, 5.347], [0.002, 3.552, 5.335], [-0.016, 3.539, 7.215], [-1.541, 6.219, 7.229], [-4.611, 11.536, 7.23], [-1.522, 11.545, 7.246], [0.011, 8.887, 7.246], [3.079, 3.553, 7.239], [1.541, 6.216, 7.239], [-3.062, 8.886, 7.266], [-0.014, 5.315, 7.831], [1.524, 2.654, 7.832], [3.077, 5.327, 7.845], [-3.071, 5.334, 7.851], [-6.143, 10.652, 7.851], [-1.514, 7.994, 7.865], [-3.059, 10.674, 7.865], [-4.606, 7.992, 7.895], [-0.02, 5.281, 9.711], [1.49, 2.666, 9.713], [1.554, 7.96, 9.75], [-0.014, 0.026, 9.75], [3.041, 5.305, 9.765], [-1.512, 7.977, 9.766], [-3.07, 10.679, 9.765], [-4.553, 8.023, 9.815], [1.516, 6.19, 10.308], [3.047, 3.542, 10.31], [-3.02, 8.909, 10.368], [-4.611, 11.521, 10.409], [-1.553, 6.222, 10.411], [-0.025, 3.535, 10.424], [0.058, 8.873, 10.476], [-1.511, 11.592, 10.478], [-5.024, 10.124, 12.142], [-2.96, 6.541, 12.148], [-1.614, 9.709, 12.328], [-0.76, 3.092, 12.358], [2.457, 2.423, 12.41], [0.262, 6.213, 12.412], [-3.887, 8.393, 14.041], [0.109, 1.225, 14.057], [-1.949, 4.778, 14.056], [2.567, 5.014, 14.779], [0.565, 8.609, 14.841], [-1.471, 12.141, 14.846], [0.27, 3.689, 14.881], [-1.77, 7.263, 14.903], [-3.805, 10.791, 14.904], [-1.601, 9.711, 15.563], [2.492, 2.598, 15.592], [0.438, 6.158, 15.592], [-1.869, 4.827, 17.226], [-3.916, 8.374, 17.248], [0.188, 1.264, 17.227], [1.448, 4.367, 17.257], [-0.597, 7.931, 17.276], [-2.638, 11.47, 17.277], [0.439, 6.155, 18.895], [-1.613, 9.703, 18.912], [2.492, 2.599, 18.896], [0.306, 3.707, 19.64], [-1.739, 7.26, 19.649], [-3.791, 10.815, 19.65], [2.615, 5.04, 19.63], [0.569, 8.596, 19.642], [-1.48, 12.145, 19.643], [-1.87, 4.816, 20.389], [-3.913, 8.374, 20.414], [0.178, 1.268, 20.39], [0.428, 6.151, 22.059], [-1.593, 9.714, 22.063], [2.484, 2.591, 22.06], [-0.87, 3.028, 22.028], [-2.882, 6.592, 22.036], [-4.941, 10.159, 22.037]]}}, {"contact_face": "(0001)", "contact_strains_percent": [-1.8, -1.8], "area_angstrom2": 24.6, "formula": "C27La4Si27Zn17", "electron_barrier_eV": 2.58, "hole_barrier_eV": 0.55, "interface_energy_J_per_m2": 1.75, "rough_electron_barrier_at_the_opposite_face_eV": 1.0, "k_mesh": [6, 6, 1], "largest_force_eV_per_angstrom": 0.072, "relaxation_settled": true, "thickest_mixed_layer_angstrom": 0.0, "contact_atoms": 21, "contact_atoms_over_3.6_angstrom_from_the_semiconductors": 15, "structure_from_the_learned_potential": {"lattice_angstrom": [[4.614, 2.664, 0.0], [-4.614, 2.664, 0.0], [-0.596, -0.269, 37.95]], "species": ["Zn", "Zn", "Zn", "La", "Zn", "Zn", "Si", "Si", "Si", "C", "C", "C", "Si", "Si", "Si", "C", "C", "C", "Si", "Si", "Si", "C", "C", "C", "Si", "Si", "Si", "C", "C", "C", "Si", "Si", "Si", "C", "C", "C", "Si", "Si", "Si", "C", "C", "C", "Si", "Si", "Si", "C", "C", "C", "Si", "Si", "Si", "C", "C", "C", "Si", "Si", "Si", "C", "C", "C", "Zn", "Zn", "La", "Zn", "Zn", "Zn", "La", "Zn", "Zn", "Zn", "Zn", "Zn", "La", "Zn", "Zn"], "cartesian_positions_angstrom": [[-1.714, 2.507, -14.914], [2.908, 2.528, -14.9], [0.617, 1.181, -14.9], [0.547, 3.826, -12.974], [2.087, 1.314, -12.633], [-0.855, 1.084, -12.649], [-1.57, 2.649, -10.435], [1.588, 2.62, -10.383], [-0.013, 0.069, -10.388], [0.001, 3.556, -9.872], [-3.072, 3.539, -9.716], [-1.549, 0.902, -9.72], [0.001, 3.555, -7.907], [-3.073, 3.548, -7.846], [-1.541, 0.897, -7.849], [-1.529, 4.439, -7.26], [0.001, 1.789, -7.259], [1.526, 4.435, -7.251], [0.0, 1.784, -5.353], [1.532, 4.438, -5.35], [-1.533, 4.439, -5.354], [1.538, 0.89, -4.728], [-1.538, 0.889, -4.728], [-0.001, 3.553, -4.719], [1.538, 0.888, -2.832], [-1.538, 0.888, -2.832], [0.0, 3.552, -2.832], [-1.538, 2.664, -2.209], [0.0, 0.0, -2.209], [1.538, 2.664, -2.209], [-1.538, 2.664, -0.315], [0.0, 0.0, -0.315], [1.538, 2.664, -0.315], [1.538, 0.888, 0.315], [-1.538, 0.888, 0.315], [0.0, 3.552, 0.315], [1.538, 0.888, 2.203], [-1.538, 0.888, 2.203], [0.0, 3.552, 2.203], [0.0, 1.776, 2.826], [1.538, 4.44, 2.826], [-1.538, 4.44, 2.826], [0.0, 1.778, 4.729], [1.535, 4.437, 4.729], [-1.536, 4.437, 4.729], [1.538, 0.886, 5.347], [-1.538, 0.887, 5.346], [-0.001, 3.55, 5.366], [-3.076, 3.548, 7.244], [-1.539, 0.886, 7.244], [-0.0, 3.548, 7.278], [-0.001, 0.014, 7.861], [1.552, 2.651, 7.862], [-1.553, 2.652, 7.862], [-0.001, 0.006, 9.778], [1.545, 2.655, 9.78], [-1.546, 2.655, 9.78], [-0.001, 3.548, 10.248], [1.537, 0.883, 10.404], [-1.539, 0.884, 10.405], [1.546, 0.912, 12.444], [-1.526, 0.914, 12.445], [0.014, 3.584, 12.648], [0.009, 0.916, 14.516], [-2.293, 2.25, 14.516], [2.313, 2.248, 14.516], [0.009, 3.58, 16.665], [1.545, 0.912, 16.625], [-1.531, 0.917, 16.625], [0.008, 0.914, 18.761], [2.313, 2.248, 18.762], [-2.297, 2.248, 18.766], [0.009, 3.579, 20.89], [1.544, 0.918, 20.889], [-1.526, 0.91, 20.889]]}, "structure_relaxed_in_r2scan": {"lattice_angstrom": [[4.614, 2.664, 0.0], [-4.614, 2.664, 0.0], [-0.622, -0.273, 37.953]], "species": ["Zn", "Zn", "Zn", "La", "Zn", "Zn", "Si", "Si", "Si", "C", "C", "C", "Si", "Si", "Si", "C", "C", "C", "Si", "Si", "Si", "C", "C", "C", "Si", "Si", "Si", "C", "C", "C", "Si", "Si", "Si", "C", "C", "C", "Si", "Si", "Si", "C", "C", "C", "Si", "Si", "Si", "C", "C", "C", "Si", "Si", "Si", "C", "C", "C", "Si", "Si", "Si", "C", "C", "C", "Zn", "Zn", "La", "Zn", "Zn", "Zn", "La", "Zn", "Zn", "Zn", "Zn", "Zn", "La", "Zn", "Zn"], "cartesian_positions_angstrom": [[-1.698, 2.506, -14.944], [2.909, 2.53, -14.92], [0.628, 1.175, -14.924], [0.548, 3.828, -12.968], [2.087, 1.331, -12.654], [-0.839, 1.077, -12.676], [-1.574, 2.649, -10.432], [1.577, 2.611, -10.394], [-0.029, 0.063, -10.396], [-0.004, 3.554, -9.861], [-3.084, 3.534, -9.72], [-1.558, 0.896, -9.724], [0.003, 3.556, -7.902], [-3.075, 3.547, -7.849], [-1.542, 0.895, -7.85], [-1.531, 4.439, -7.258], [0.002, 1.787, -7.257], [1.53, 4.436, -7.247], [0.002, 1.785, -5.352], [1.533, 4.438, -5.349], [-1.531, 4.438, -5.352], [1.54, 0.89, -4.734], [-1.536, 0.889, -4.734], [0.001, 3.554, -4.723], [1.538, 0.888, -2.832], [-1.538, 0.888, -2.832], [0.0, 3.552, -2.832], [-1.538, 2.664, -2.209], [0.0, 0.0, -2.209], [1.538, 2.664, -2.209], [-1.538, 2.664, -0.315], [0.0, 0.0, -0.315], [1.538, 2.664, -0.315], [1.538, 0.888, 0.315], [-1.538, 0.888, 0.315], [0.0, 3.552, 0.315], [1.538, 0.888, 2.203], [-1.538, 0.888, 2.203], [0.0, 3.552, 2.203], [0.0, 1.776, 2.826], [1.538, 4.44, 2.826], [-1.538, 4.44, 2.826], [-0.001, 1.777, 4.727], [1.537, 4.439, 4.727], [-1.539, 4.438, 4.727], [1.536, 0.888, 5.346], [-1.538, 0.887, 5.346], [-0.001, 3.553, 5.357], [-3.077, 3.554, 7.238], [-1.538, 0.888, 7.238], [-0.003, 3.552, 7.261], [-0.0, 0.013, 7.859], [1.547, 2.66, 7.859], [-1.552, 2.658, 7.86], [-0.002, 0.006, 9.766], [1.539, 2.664, 9.767], [-1.543, 2.663, 9.768], [-0.003, 3.554, 10.278], [1.536, 0.89, 10.402], [-1.54, 0.89, 10.402], [1.554, 0.901, 12.424], [-1.52, 0.892, 12.423], [0.021, 3.564, 12.638], [0.011, 0.908, 14.534], [-2.291, 2.238, 14.542], [2.324, 2.233, 14.536], [0.012, 3.569, 16.658], [1.539, 0.91, 16.638], [-1.514, 0.904, 16.637], [0.008, 0.909, 18.755], [2.318, 2.239, 18.761], [-2.295, 2.241, 18.76], [0.01, 3.575, 20.894], [1.527, 0.917, 20.87], [-1.522, 0.903, 20.871]]}}], "notes_on_the_results": {"notes": ["the search could add or remove atoms at the chemical potentials given, as if from a reservoir, and the interface energy includes what that gained; had the two crystals been their only source, with pure elements left over, the same cells would give 1.94 J/m², or less if those elements reacted in turn"]}, "run_times": ["structure search with the learned potential PET-MAD, 2 runs (75 to 204 atoms): 373 to 859 s each on 16 vCPUs (AMD EPYC, Intel Xeon).", "r²SCAN relaxation in our DFT code, 2 runs (75 to 204 atoms): 62 to 273 s each on 16 vCPUs (AMD EPYC, Intel Xeon).", "r²SCAN single point in our DFT code (204 atoms): 927 s on 16 vCPUs (Intel Xeon).", "r²SCAN single point in our DFT code (75 atoms): 146 s on 16 vCPUs (Intel Xeon)."]}